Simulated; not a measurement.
{"formula": "K3YI6", "space_group": "R-3", "property": "electric field gradients and quadrupole couplings", "method": {"name": "r²SCAN+rVV10", "program": "dft", "known_error": "In our tests on 74 crystals, 83 quadrupole couplings of various elements lay typically 10% from the measured ones, and within 25% four times in five, though small ones can be far off."}, "notes": ["The gradients are for atoms at rest. Vzz is the tensor's principal value of largest size. A coupling is the size of eQVzz/h, for the isotope's tabulated quadrupole moment Q (Stone, IAEA, INDC(NDS)-0833, 2021). A site's number counts its element's sites in the structure's order.", "Spin–orbit coupling is left out, which can move the gradients at and beside I. In our tests it moved some heavy elements' by next to nothing, and Bi's in Bi₂Se₃ by over half.", "The remaining notes are on the crystal's structure and ground state.", "The gap of a halide in r²SCAN+rVV10 is typically 25 to 35% too narrow, by our tests.", "With spin–orbit coupling a gap in r²SCAN+rVV10 is usually too narrow, so it needn't be nearer the real one than the gap without."], "structure": {"cell": {"a": 8.758, "c": 20.819}, "sites": [["K", "3a", 0, 0, 0], ["K", "6c", 0, 0, 0.2873], ["Y", "3b", 0, 0, 0.5], ["I", "18f", 0.0358, 0.2983, 0.5837]], "relaxed_in": "r²SCAN+rVV10", "starting_structure": "a calculated one from the Alexandria database"}, "values": {"sites": {"K1": {"Vzz_1e21_V_per_m2": 0.46, "asymmetry": 0.0, "isotope": "39K", "quadrupole_coupling_size_MHz": 0.676, "highest_NQR_line_MHz": 0.338}, "K2": {"Vzz_1e21_V_per_m2": 0.79, "asymmetry": 0.0, "isotope": "39K", "quadrupole_coupling_size_MHz": 1.15, "highest_NQR_line_MHz": 0.573}, "Y": {"Vzz_1e21_V_per_m2": 0.065, "asymmetry": 0.0}, "I": {"Vzz_1e21_V_per_m2": 14.7, "asymmetry": 0.08, "Vzz_axis": "towards a neighbouring Y", "isotope": "127I", "quadrupole_coupling_size_MHz": 244, "highest_NQR_line_MHz": 73.2}}}, "ground_state": {"method": "r²SCAN+rVV10", "program": "dft", "energy_above_hull_meV_per_atom": 32, "magnetic_order": "none"}, "notes_on_the_results": {"notes": ["Among the atoms of I, Vzz lies along 3 different directions.", "By Löwdin's projections, I's p orbital along the axis of Vzz holds 1.77 electrons, and the two across it 1.89 each on average. These counts move charge from anions to cations, so they compare only between sites with like neighbours, and to about 0.03 electron. In our tests an imbalance of under 0.2 electron followed the gradient poorly.", "The remaining notes are on the crystal's structure and ground state.", "Another structure of this formula, one from Alexandria in space group P2_1/c, lies 27 meV per atom below the crystal."]}, "run_times": {"this_property": ["r²SCAN+rVV10 single point with electric field gradients (10 atoms, 98 k-points): 25 s on 4 vCPUs (Intel Xeon).", "r²SCAN+rVV10 single point (10 atoms, 98 k-points): 48 s on 4 vCPUs (Intel Xeon).", "Together these used 4.9 vCPU-minutes."]}}